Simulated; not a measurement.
{"property": "how strain changes a hop's barrier", "host": "diamond", "formula": "C", "defect": "an interstitial vanadium", "symbol": "V_i", "method": "Plane-wave PAW DFT, in a supercell of 256 sites with one k-point away from Γ, Gaussian smearing of 0.01 eV and no symmetry, at 0 K and without vibrations, dispersion or spin–orbit coupling. The starts are the lowest form and the highest saddle of the lowest path for long-range travel that a search with elastic bands had found in r²SCAN, without strain and with an older build. r²SCAN relaxed the atoms to 0.005 eV/Å without strain, and to 0.01 at each strain of the series. The saddle, to twice those forces, came from a minimum-mode search that tested its curvature and order once but not its ends, and was mostly followed by relaxations across that mode and our own Newton steps along it. HSE06 and PBEsol each moved the atoms again, without strain. Each method has its own lattice and elastic constants, and its cutoff's middle is 450 eV in r²SCAN, 390 eV in HSE06 and 390 eV in PBEsol. Each relaxed cell was searched for lower electronic states. A strained one starts from the unstrained structure and magnetic order, so another form may come lower under strain. Dipoles come from the stress less the perfect supercell's, averaged over the defect's own symmetry. Charged formation energies have Kumagai and Oba's correction, with r²SCAN's static permittivity and its slope in the strain. Their dipoles take the band edge's own slope, in place of the program's estimated offset. A barrier is a plain difference of energies.", "known_error": "This kind missed its check against measurements. The main methods missed five measured migration volumes, all small, by 93% of their mean size on average. Only one was in a host with a gap, germanium, where r²SCAN has the right sign but over twice the size. No saddle's anisotropy was checked. A migration volume can depend on the supercell's size, mostly in oxides and Ge. In r²SCAN a larger supercell changed 13 of 77 migration volumes by over 10% and 0.5 Å³, with a median of 19% among those. Ten of them were among the 32 in oxides, and two among the five in Ge.", "definitions": "Strain and stress are positive in tension. The conventional cell's a lies along x and its b in the plane of x and y, and tensors are listed as xx, yy, zz, yz, xz and xy. The elastic dipole is minus the formation energy's slope in the strain, with the atoms' chemical potentials fixed. The relaxation volume is that energy's slope in the pressure, where 1 Å³ is 6.24 meV/GPa. It's the crystal's change of volume at a fixed number of sites. An atom's listed neighbours are only its nearest, and may leave out bonds that are over about a tenth longer. A charged defect's values depend on where its electrons go, and have the Fermi level tied to the valence band's top unless they name the conduction band. Where a strain splits either edge, dipoles and slopes take its mean. The barrier is the saddle's energy over the lowest form's, which needn't lie beside it, and leaves out the defect's formation. The migration dipole is the saddle's less the mean over the lowest form's orientations, and a positive migration volume means that pressure raises the barrier. Under biaxial strain the crystal is a film on the named plane with a free face, and under uniaxial stress a bar along the named direction with free sides, both by linear elasticity. Slopes are for the printed orientation under each equivalent plane or direction. The series takes at each sign the one that lowers the energy most, as if the defect could turn, and does so for the form and the saddle separately, so it gives the easiest copy of this hop, which needn't be enough for long-range travel. The barrier's slopes hold only while a strain splits the lowest form's orientations by less than kT.", "notes": ["This charge needn't be the stable one at a given Fermi level."], "host_crystal": {"space_group": "Fd-3m", "a_b_c_Å": {"r²SCAN": [3.56, 3.56, 3.56], "HSE06": [3.545, 3.545, 3.545], "PBEsol": [3.554, 3.554, 3.554]}, "volume_per_atom_Å3": {"r²SCAN": 5.64, "HSE06": 5.57, "PBEsol": 5.61}, "bulk_modulus_GPa": {"r²SCAN": 451, "HSE06": 471, "PBEsol": 451}, "elastic_constants_in_r²SCAN_GPa": {"C11": 1113, "C12": 120, "C44": 588}, "band_gap_eV": {"r²SCAN": 4.36, "HSE06": 5.33, "PBEsol": 4.03}, "gap_under_pressure_meV_per_GPa": {"r²SCAN": 5.1, "HSE06": 5.3, "PBEsol": 5.0}}, "lowest_form": {"charge": 1, "net_spin_μB": 0, "structure_in_r²SCAN": {"point_group_within_0.04_Å": "3m", "in_words": "One V lies between the sites, with 10 C at 1.78 to 2.04 Å. One C has 4 C at 1.40 to 1.55 Å and 1 V at 1.82 Å, and lies 0.40 Å from a site of C, which in the perfect crystal has 4 neighbours at a mean 1.54 Å. The host's other largest moves are C by 0.34 Å, C by 0.34 Å, C by 0.34 Å and C by 0.34 Å.", "nearest_atoms_Å": ["C 0.53 -0.53 -0.53", "V -0.53 0.53 0.53", "C 1.33 -1.33 -1.33", "C -0.39 0.39 -1.37", "C -0.39 -1.37 0.39", "C 1.37 0.39 0.39", "C -1.70 -0.13 1.70", "C 0.13 1.70 1.70", "C -1.70 1.70 -0.13", "C -0.69 0.69 2.55", "C -2.55 0.69 0.69", "C -0.69 2.55 0.69"]}, "Bader_charges_and_volumes_in_r²SCAN": "V +1.39 e and 5.9 Å³; C -0.23 e and 5.2 Å³", "elastic_dipole_eV": {"r²SCAN": [52.3, 52.3, 52.3, 32.0, -32.0, -32.0], "HSE06": [52.6, 52.6, 52.6, 31.3, -31.3, -31.3], "PBEsol": [50.8, 50.8, 50.8, 29.9, -29.9, -29.9]}, "relaxation_volume_Å3": {"r²SCAN": 18.6, "HSE06": 17.9, "PBEsol": 18.1}, "relaxation_volume_with_the_Fermi_level_at_the_conduction_band_Å3": {"r²SCAN": 19.4, "HSE06": 18.8, "PBEsol": 18.9}}, "saddle": {"charge": 1, "net_spin_μB": 0, "structure_in_r²SCAN": {"point_group_within_0.04_Å": "32", "in_words": "One V lies between the sites, with 6 C at 1.83 Å and 8 C at 2.25 to 2.35 Å. One C has 3 C at 1.41 to 1.54 Å and 1 V at 1.83 Å, and lies 0.43 Å from a site of C, which in the perfect crystal has 4 neighbours at a mean 1.54 Å. The host's other largest moves are C by 0.43 Å, C by 0.43 Å, C by 0.42 Å and C by 0.42 Å.", "nearest_atoms_Å": ["C 0.81 -0.19 0.38", "V -0.81 0.19 -0.38", "C 1.53 -1.22 1.03", "C -0.05 0.57 1.24", "C 1.47 0.63 -0.75", "C -1.56 1.81 0.01", "C -2.43 0.95 -0.76", "C -0.43 -1.43 -1.13", "C -1.19 -0.56 -2.00", "C 0.49 1.49 -1.68", "C -2.11 -1.11 0.92", "C -1.25 -2.08 0.00", "C -3.08 -0.18 0.07", "C -0.43 2.47 -0.82", "C -0.37 0.56 -2.65", "C -1.18 -0.25 1.90"]}, "Bader_charges_and_volumes_in_r²SCAN": "V +1.59 e and 5.9 Å³; C -0.24 e and 5.8 Å³", "elastic_dipole_eV": {"r²SCAN": [54.1, 54.1, 54.1, 22.7, 22.7, -22.7], "HSE06": [54.4, 54.4, 54.4, 23.1, 23.1, -23.1], "PBEsol": [52.2, 52.2, 52.2, 22.4, 22.4, -22.4]}, "relaxation_volume_Å3": {"r²SCAN": 19.2, "HSE06": 18.5, "PBEsol": 18.6}, "relaxation_volume_with_the_Fermi_level_at_the_conduction_band_Å3": {"r²SCAN": 20.1, "HSE06": 19.4, "PBEsol": 19.4}}, "hop": {"largest_moves_between_its_ends": "V by (-0.6, -0.6, 0.6) Å", "barrier_eV": {"r²SCAN": 3.05, "HSE06": 2.98, "PBEsol": 3.02}, "migration_dipole_eV": {"r²SCAN": [1.8, 1.8, 1.8, 22.7, 22.7, -22.7], "HSE06": [1.8, 1.8, 1.8, 23.1, 23.1, -23.1], "PBEsol": [1.4, 1.4, 1.4, 22.4, 22.4, -22.4]}, "migration_volume_Å3": {"r²SCAN": 0.6, "HSE06": 0.6, "PBEsol": 0.5}, "slopes_of_the_barrier": {"meV_per_%_of_biaxial_strain": {"(0 0 1), (0 1 0), (1 0 0)": {"r²SCAN": -32, "HSE06": -31, "PBEsol": -25}}, "meV_per_%_of_strain_under_uniaxial_stress": {"[1 1 0], [1 0 -1], [0 1 -1]": {"r²SCAN": 215, "HSE06": 218, "PBEsol": 215}, "[1 -1 0], [0 1 1], [1 0 1]": {"r²SCAN": -246, "HSE06": -249, "PBEsol": -239}}}, "classical_rates_with_an_assumed_prefactor_of_1e13_per_s": {"at_400_°C": {"log10_of_hops_per_s": {"r²SCAN": -9.9, "HSE06": -9.3, "PBEsol": -9.6}, "factor_at_1_GPa_of_pressure": {"r²SCAN": 0.93, "HSE06": 0.94, "PBEsol": 0.95}, "range_of_the_methods_in_decades": 0.6}, "at_1000_°C": {"log10_of_hops_per_s": {"r²SCAN": 0.9, "HSE06": 1.2, "PBEsol": 1.1}, "factor_at_1_GPa_of_pressure": {"r²SCAN": 0.96, "HSE06": 0.97, "PBEsol": 0.97}, "range_of_the_methods_in_decades": 0.3}}}, "agreement_of_the_methods": "Each of the defect's volumes and slopes has 3 methods. Of the 8 that aren't close to zero, they agree on every sign, and their range is a median 4% of the largest size.", "series_in_r²SCAN": {"hydrostatic_pressure": {"volume_change_%": [-1.5, 0.0, 1.5], "pressure_GPa": [6.97, 0.0, -6.56], "lowest_form": {"mean_distance_from_V_to_its_7_nearest_C_Å": [1.83, 1.838, 1.847]}, "saddle": {"mean_distance_from_V_to_its_6_nearest_C_Å": [1.818, 1.826, 1.835]}, "barrier_eV": [3.081, 3.054, 3.027]}, "biaxial_strain_on_(0 0 1)_unless_another_is_named": {"strain_%": [-2.0, -1.0, 0.0, 1.0, 2.0], "stress_GPa": [-26.07, -12.54, 0.0, 11.62, 22.38], "volume_change_per_unit_strain": 1.78, "lowest_form": {"mean_distance_from_V_to_its_7_nearest_C_Å": [1.818, 1.828, 1.838, 1.849, 1.859]}, "saddle": {"mean_distance_from_V_to_its_6_nearest_C_Å": [1.807, 1.817, 1.826, 1.837, 1.848]}, "barrier_eV": [2.982, 3.041, 3.054, 2.977, 2.853]}, "uniaxial_stress_along_[1 1 0]_unless_another_is_named": {"strain_%": [-1.0, 0.0, 1.0], "stress_GPa": [-12.3, 0.0, 11.54], "volume_change_per_unit_strain": 0.88, "lowest_form": {"direction": ["[1 1 0]", null, "[1 -1 0]"], "mean_distance_from_V_to_its_7_nearest_C_Å": [1.835, 1.838, 1.845]}, "saddle": {"direction": ["[1 1 0]", null, "[1 -1 0]"], "mean_distance_from_V_to_its_6_nearest_C_Å": [1.824, 1.826, 1.834]}, "barrier_eV": [3.151, 3.054, 3.092]}}, "run_times": ["r²SCAN relaxation and search for lower states of the perfect supercell, in the DFT code (256 atoms): 114 s on 8 vCPUs (AMD EPYC).", "r²SCAN relaxation and search for lower states, in the DFT code (257 atoms): 232 s on 8 vCPUs (Intel Xeon).", "r²SCAN relaxations and searches for lower states under strain of the perfect supercell, in the DFT code, 4 runs (256 atoms): 117 to 201 s each on 8 vCPUs (AMD EPYC).", "r²SCAN relaxations and searches for lower states under strain, in the DFT code (257 atoms): 3,891 s on 8 vCPUs (Intel Xeon).", "r²SCAN saddle search and search for lower states, in the DFT code (257 atoms): 1,598 s on 8 vCPUs (Intel Xeon).", "r²SCAN saddle searches and searches for lower states under strain, in the DFT code (257 atoms): 1,862 s on 8 vCPUs (Intel Xeon).", "HSE06 relaxation and search for lower states of the perfect supercell, in the DFT code (256 atoms): 571 s on 8 vCPUs (AMD EPYC).", "HSE06 relaxation and search for lower states, in the DFT code (257 atoms): 27 s on one H100.", "HSE06 saddle search and search for lower states, in the DFT code (257 atoms): 48 s on one H100.", "PBEsol relaxation and search for lower states of the perfect supercell, in the DFT code (256 atoms): 39 s on 8 vCPUs (AMD EPYC).", "PBEsol relaxation and search for lower states, in the DFT code (257 atoms): 68 s on 8 vCPUs (Intel Xeon).", "PBEsol saddle search and search for lower states, in the DFT code (257 atoms): 127 s on 8 vCPUs (Intel Xeon)."]}